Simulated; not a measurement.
{"formula": "Ga2SbAs", "space_group": "P-4m2", "property": "point defect", "of": {"defect": "Pm on Ga's site"}, "method": {"name": "HSE06 supercell at one k-point, with the atoms held where r²SCAN+rVV10 left them after a search in PBEsol, and corrected for its size, with the 4f electrons of Pm held in the core, as many as Pm³⁺ has", "program": "VASP 6.6.1, with our DFT code for the band gap and the permittivities, and pydefect 0.10.1 for the correction", "known_error": "This sort of defect wasn't checked systematically, but donors' levels deeper than 0.1 eV were 0.3 eV from measured ones on average, and anion vacancies' 0.5 eV; any level at which the 4f shell of Pm gains or loses an electron is missing, and so is any charge that needs one."}, "notes": ["Charges from +2 to −2 were calculated, in a supercell of 48 atoms whose images lie 11.0 Å apart. There, at one mean-value k-point, away from Γ, VASP relaxed 15 defect structures with PBEsol, and then, with r²SCAN+rVV10, the best at each charge that the defect held. A relaxation stops, often at its first step in the second functional, once it is predicted to gain under 4 meV more in the first or 8 meV in the second, and that gain is counted. One that runs out of steps may have up to 50 meV left. The size correction (after Kumagai and Oba) uses a static permittivity of 15.9. Across a direct gap of only 0.32 eV that permittivity may be too large, and so the correction too small.", "The 4f electrons of Pm are held in the core, so any band edge, level or trapping that they would bring is left out.", "An electron that might trap itself beside it wasn't sought. Only the nearest neighbours are listed, so longer bonds may be left out.", "The remaining notes are on the crystal's structure and ground state.", "The ground state's two gaps alone don't show whether spin–orbit coupling has inverted the bands.", "With spin–orbit coupling a gap in r²SCAN+rVV10 is usually too narrow, unless the bands are inverted, so it needn't be nearer the real one than the gap without."], "caution": "The crystal's structure or ground state is in some doubt; see the notes after the results.", "values": {"host_band_gap_eV": 0.66, "stable_charges": [0], "transition_levels": []}, "structure": {"cell": {"a": 4.157, "c": 5.88}, "sites": [["Ga", "2g", 0, 0.5, 0.2672], ["Sb", "1a", 0, 0, 0], ["As", "1c", 0.5, 0.5, 0.5]], "relaxed_in": "r²SCAN+rVV10", "starting_structure": "an ordered model of a disordered alloy, made by putting other elements into a structure from the Materials Project or the Crystallography Open Database and relaxing it with the learned potential PET-OMat"}, "ground_state": {"method": "r²SCAN+rVV10", "program": "our DFT code", "energy_above_hull_meV_per_atom": 35, "magnetic_order": "none"}, "notes_on_the_results": {"notes": ["VASP then ran HSE06 on two of the defect's structures and on the perfect cell, with the atoms held. Those are the states that were stable in r²SCAN or might become so, and the hybrid hasn't tested any other charge. The valence-band top is the perfect cell's highest level, moved by r²SCAN's step from its k-point to the true top, and the gap of 0.7 eV is HSE06's by our DFT code. These values leave out spin–orbit coupling, which narrows the ground state's gap by 0.18 eV.", "The defect is neutral at every Fermi level, with no level found in the gap. No positive state was found to be stable in the gap (though the crossing (+1/0) lies only 0.20 eV inside the valence band). No negative state was found to be stable in the gap.", "Counting from the valence-band top, the study from r²SCAN+rVV10's energies, in the same gap, has no level in the gap.", "At a charge of 0, it has 2 As at 2.78 Å, 2 Sb at 2.91 to 3.30 Å and 3 Ga at 3.26 to 3.36 Å, where Ga had 2 As at 2.49 Å and 2 Sb at 2.61 Å, and lies 1.1 Å off the site.", "The remaining notes are on the crystal's structure and ground state.", "In r²SCAN+rVV10, a gap as narrow as this crystal's is often half the real one, or less."]}, "run_times": {"this_property": ["Our DFT code, r²SCAN single point, 2 runs (4 atoms): 5 s (96 k-points) and 7 s (392 k-points) on 4 vCPUs (AMD EPYC).", "Our DFT code, r²SCAN single point with band energies, 4 runs (4 atoms): from 7 s (216 k-points, bands at 13 k-points) to 9 s (216 k-points, bands at 138 k-points) on 4 vCPUs (AMD EPYC), summing to 30 s.", "Our DFT code, HSE06 single point with band energies (4 atoms, 245 k-points, bands at 3 k-points): 44 s on 16 vCPUs (AMD EPYC).", "Our DFT code, r²SCAN DFPT Γ-point phonons, permittivity and Born charges with their ground state (4 atoms, 392 k-points, 4,400-point k-mesh for the density and further k-points of its own for the field's response): 47 s on 16 vCPUs (AMD EPYC).", "pydefect, finite-size charge corrections, 19 runs: 2 s each on 4 vCPUs (AMD EPYC), summing to 38 s.", "Its runs, timed or not, include those on the perfect crystal, and the semilocal search for the defect's structures."]}}